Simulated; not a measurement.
{"formula": "HoAl2", "space_group": "Fd-3m", "property": "plasma frequency and Fermi velocity", "method": {"name": "r²SCAN", "program": "Our DFT code and BoltzTraP2 26.3.1", "known_error": "In our tests on 28 metals, its plasma frequencies missed the measured ones by 13% in the median and were mostly too high, most of all in the magnets Fe and FeSn, at 1.7 and 2.6 times the measured."}, "notes": ["BoltzTraP2 interpolated the bands from 165 irreducible k-points. The sums over the Fermi surface are at 300 K, without spin–orbit coupling. The plasma frequency is Drude's, unscreened. All electrons are taken to have one mean free path λ, which isn't calculated. Correlations that make electrons heavier are left out.", "The remaining notes are on the crystal's structure and ground state.", "Ho is calculated as trivalent, with its 4f electrons held in the core, so their moment and levels are left out. Its PAW file is pslibrary's, regenerated with an added f projector that was set by agreement with VASP."], "caution": "The crystal's structure or ground state is in some doubt; see the notes after the results.", "values": {"plasma_frequency_eV": 3.75, "rms_fermi_velocity_1e5_m_per_s": 3.99, "resistivity_times_mean_free_path_1e-16_ohm_m2": 16.4}, "structure": {"origin_choice": 2, "cell": {"a": 7.802}, "sites": [["Ho", "8a", 0.125, 0.125, 0.125], ["Al", "16d", 0.5, 0.5, 0.5]], "relaxed_in": "r²SCAN", "starting_structure": "a calculated one from the Materials Project"}, "ground_state": {"method": "r²SCAN", "program": "our DFT code", "energy_above_hull_meV_per_atom": 0, "magnetic_order_without_4f_moments": "none"}, "notes_on_the_results": {"notes": ["On their own k-mesh, these sums have 0.67 states per eV and atom at the Fermi level.", "The remaining notes are on the crystal's structure and ground state.", "Learned potentials relaxed some other structures of this formula and put them higher, and DFT didn't calculate them, so one may still be lower."]}, "run_times": {"this_property": ["Our DFT code, r²SCAN single point with band energies, 5 runs (6 atoms, 7×7×7 k-mesh): from 7 s (bands at 35 k-points) to 15 s (bands at 320 k-points) on 4 vCPUs (AMD EPYC), summing to 57 s.", "BoltzTraP2, band interpolation and Boltzmann transport, 3 runs (6 atoms, 4 bands): from 6 s (35 irreducible k-points) to 9 s (165 irreducible k-points) on 4 vCPUs (Intel Xeon), summing to 22 s.", "Together these used 5.3 vCPU-minutes."]}}